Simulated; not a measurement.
{"material": "GaN with Sc on 16.7% of the cation sites, as a (0001) film at +3% biaxial strain", "series": ["GaN with n Sc on cation sites, in a cell of 48 formula units, as a film at +3% strain: the number n changes", "GaN with 8 Sc on cation sites, in a cell of 48 formula units, as a film: the strain changes", "GaN with 8 X on cation sites, in a cell of 48 formula units, as a film at +3% strain: the element X changes"], "method": "Plane-wave PAW DFT in our DFT code, with static nuclei, in a neutral periodic cell of 48 formula units, Ga40Sc8N48. Structures were searched with the learned potential PET-MAD, which also proposed the steps, and relaxed on r²SCAN+rVV10's forces at the k-point (¼, ¼, ¼). Values in r²SCAN, PBEsol and LDA are each relaxed again in that functional, on its own lattice, and HSE06's are single points on the r²SCAN+rVV10 structures. Energies, gaps and charges are taken on four k-points that include Γ, after a search for lower electronic states, which also tries spin in the main method, and in the others if the gap is narrow. A gap is between the last filled and the first empty level there, a defect's included. The smooth cutoff is centred at 570 eV, or 510 eV in HSE06. The film is a bulk cell with no surfaces, whose plane is held at this strain from the same composition's stress-free wurtzite phase (positive is tensile). Its height is free. The cations are in one fixed quasi-random arrangement. Coordinations are Hoppe's effective ones, with their weighted bond lengths. The layered structure is the wurtzite's own cell, relaxed with each column's mean buckling held at zero, so it needn't be a minimum. Two cells' levels are lined up by the mean electrostatic potential at their N atoms. There is no vibrational, surface or interface energy.", "known_errors": ["The checks against measurements give mean differences, for r²SCAN+rVV10 unless another method is named. Our marks were set beforehand. A value's is in brackets, and changes between compositions or stresses have to be within 50% of their size, with 80% going the right way.", "The lattice constant a, against AlScN and GaScN films: 0.8% off on 13 values (mark 1%); the changes are 31% off; 9 of 9 go the right way. This met our marks.", "The ratio c/a, against AlScN, AlBN, GaScN and ZnMgO films: 0.9% off on 20 values (mark 1.5%); the changes are 33% off; 12 of 12 go the right way. This met our marks.", "The HSE06 gap, against AlScN, AlBN, AlYN and ZnMgO films: 12% off on 13 values (mark 10%); the changes are 39% off; 7 of 8 go the right way. This missed our marks.", "The dopant's share past which rock salt is lower than wurtzite, against where it first appears in films: 33% off on 4 values (mark 25%). This missed our marks. It's 49% against 35 to 40% in AlScN, 37% against 58% in ZnMgO, and 19% against 30% in AlCrN.", "Other dopants weren't checked, nor the effects of vacancies or strain.", "VASP's r²SCAN+rVV10 differs by 1% on 7 energies (of 339 meV per formula unit on average).", "In undoped crystals, on 33 energies (of 350 meV per formula unit on average), the differences from the RPA are 3% for r²SCAN+rVV10, 5% for r²SCAN, 9% for PBEsol, 6% for LDA and 4% for HSE06.", "A doped cell's stress-free phases are searched twice, the second time harder. So a lower form may remain.", "Another quasi-random arrangement of the dopants changed 36 energies between phases by 5% on average, and 27 meV per formula unit at most."], "energy_over_the_wurtzite_phase_meV_per_formula_unit": {"layered hexagonal (held flat)": {"r²SCAN+rVV10": 300.0, "r²SCAN": 306.4, "PBEsol": 281.4, "LDA": 290.2, "HSE06": 311.8, "methods_agree_on_the_sign": "yes"}}, "lowest_of_these": {"r²SCAN+rVV10": "wurtzite", "r²SCAN": "wurtzite", "PBEsol": "wurtzite", "LDA": "wurtzite", "HSE06": "wurtzite"}, "changes": {"from": "GaN with Sc on 16.7% of the cation sites, as a (0001) film at 0% biaxial strain", "the layered hexagonal (held flat) phase's energy over the wurtzite phase's, in meV per formula unit": {"r²SCAN+rVV10": -149.0, "r²SCAN": -139.5, "PBEsol": -143.5, "LDA": -153.4, "HSE06": -141.6, "methods_agree_on_the_sign": "yes"}, "the wurtzite phase's gap, in eV": {"r²SCAN+rVV10": -0.46, "r²SCAN": -0.46, "PBEsol": -0.44, "LDA": -0.46, "HSE06": -0.48, "methods_agree_on_the_sign": "yes"}, "the wurtzite phase's last filled and first empty levels, in eV": {"HSE06": [0.25, -0.23]}}, "phases": {"wurtzite": {"search": "PET-MAD relaxed 17 starts, of which 17 kept this phase, and r²SCAN+rVV10 refined 1.", "r²SCAN+rVV10": {"a_A": 3.332, "c_A": 5.077, "c_over_a": 1.524, "mean_u": 0.3909, "least_and_most_buckling_of_a_column_A": [0.39, 0.59], "volume_per_cation_site_A3": 24.41, "by_element": {"Ga": {"coordination": 4.0, "bond_A": 1.978, "bader_charge_e": 1.64}, "Sc": {"coordination": 4.0, "bond_A": 2.1, "bader_charge_e": 1.92}, "N": {"coordination": 3.9, "bond_A": 1.993, "bader_charge_e": -1.69}}, "mean_stress_in_the_plane_GPa": 10.0}, "r²SCAN": {"a_A": 3.339, "c_A": 5.092}, "PBEsol": {"a_A": 3.335, "c_A": 5.083}, "LDA": {"a_A": 3.304, "c_A": 5.034}, "gap_eV": {"r²SCAN+rVV10": 2.25, "r²SCAN": 2.25, "PBEsol": 1.82, "LDA": 2.03, "HSE06": 3.08}}, "layered hexagonal (held flat)": {"r²SCAN+rVV10": {"a_A": 3.332, "c_A": 4.697, "c_over_a": 1.41, "mean_u": 0.5, "least_and_most_buckling_of_a_column_A": [0.0, 0.0], "volume_per_cation_site_A3": 22.58, "by_element": {"Ga": {"coordination": 3.4, "bond_A": 1.927, "bader_charge_e": 1.69}, "Sc": {"coordination": 4.4, "bond_A": 2.091, "bader_charge_e": 1.9}, "N": {"coordination": 3.5, "bond_A": 1.95, "bader_charge_e": -1.73}}, "mean_stress_in_the_plane_GPa": -5.5}, "r²SCAN": {"a_A": 3.339, "c_A": 4.726}, "PBEsol": {"a_A": 3.335, "c_A": 4.703}, "LDA": {"a_A": 3.304, "c_A": 4.654}, "gap_eV": {"r²SCAN+rVV10": 2.07, "r²SCAN": 2.03, "PBEsol": 1.6, "LDA": 1.85, "HSE06": 2.87}, "last_filled_and_first_empty_levels'_shifts_from_the_wurtzite_phase_eV": {"HSE06": [0.53, 0.31]}}}, "r²SCAN+rVV10_structure_of_the_wurtzite_phase": {"cell_A": [[9.996, 0.0, 0.0], [0.0, 11.542, 0.0], [0.0, 0.0, 10.153]], "fractional_positions": {"Ga": "0.0020 0.0004 0.0012; 0.1651 0.2483 0.0002; 0.9993 0.1638 0.2518; 0.1621 0.4115 0.2510; 0.9957 0.0000 0.5019; 0.1615 0.2496 0.5023; 0.9985 0.1671 0.7510; 0.1641 0.4138 0.7511; 0.0052 0.5025 0.0002; 0.1618 0.7534 0.0008; 0.0026 0.6706 0.2524; 0.1598 0.9196 0.2510; 0.9959 0.4985 0.5030; 0.1598 0.7536 0.5019; 0.9979 0.6673 0.7500; 0.1627 0.9201 0.7517; 0.3300 0.9999 0.0045; 0.4994 0.2513 0.0021; 0.3311 0.1708 0.2501; 0.5027 0.4078 0.2550; 0.5036 0.2453 0.5009; 0.3317 0.1622 0.7521; 0.3322 0.4942 0.0081; 0.4977 0.7523 0.9997; 0.5042 0.9218 0.2520; 0.5068 0.7523 0.5025; 0.4983 0.9179 0.7499; 0.8344 0.2495 0.0005; 0.6683 0.1621 0.2521; 0.6719 0.9986 0.5047; 0.8336 0.2501 0.5021; 0.6686 0.1671 0.7503; 0.8372 0.4183 0.7548; 0.6629 0.4985 0.9995; 0.8409 0.7503 0.0015; 0.8363 0.9188 0.2519; 0.6743 0.5006 0.5040; 0.8340 0.7498 0.5018; 0.6732 0.6704 0.7537; 0.8389 0.9151 0.7508", "Sc": "0.3322 0.0007 0.4896; 0.5009 0.4129 0.7407; 0.3301 0.6717 0.2391; 0.3292 0.4975 0.4847; 0.3302 0.6682 0.7465; 0.6678 0.0001 0.9899; 0.8355 0.4143 0.2414; 0.6679 0.6695 0.2419", "N": "0.9992 0.0024 0.1933; 0.1628 0.2478 0.1924; 0.9977 0.1646 0.4449; 0.1504 0.4100 0.4423; 0.9987 0.0030 0.6942; 0.1651 0.2475 0.6956; 0.9993 0.1662 0.9433; 0.1670 0.4144 0.9451; 0.0111 0.5078 0.1913; 0.1563 0.7598 0.1918; 0.9986 0.6646 0.4454; 0.1532 0.9148 0.4423; 0.0007 0.5000 0.6966; 0.1549 0.7574 0.6945; 0.0018 0.6657 0.9420; 0.1661 0.9187 0.9450; 0.3315 0.0026 0.2016; 0.5014 0.2448 0.1952; 0.3314 0.1787 0.4418; 0.5137 0.4107 0.4516; 0.3304 0.9981 0.6950; 0.4995 0.2357 0.6924; 0.3326 0.1659 0.9461; 0.4964 0.4164 0.9470; 0.3336 0.4872 0.2068; 0.4999 0.7636 0.1906; 0.3326 0.6785 0.4498; 0.5128 0.9150 0.4448; 0.3234 0.4954 0.6894; 0.5108 0.7542 0.6959; 0.3303 0.6631 0.9591; 0.4882 0.9140 0.9421; 0.6693 0.9998 0.1951; 0.8337 0.2384 0.1925; 0.6696 0.1634 0.4458; 0.8339 0.4154 0.4469; 0.6703 0.9994 0.7016; 0.8336 0.2520 0.6955; 0.6666 0.1776 0.9419; 0.8359 0.4182 0.9508; 0.6562 0.4943 0.1910; 0.8445 0.7562 0.1930; 0.6692 0.6654 0.4476; 0.8337 0.9156 0.4456; 0.6784 0.5062 0.6978; 0.8357 0.7514 0.6944; 0.6682 0.6682 0.9500; 0.8454 0.9116 0.9421"}}, "run_times": ["one phase's search with PET-MAD, and its r²SCAN+rVV10 relaxations in our DFT code (96 atoms): 117 s on 4 vCPUs (AMD EPYC).", "one phase's search with PET-MAD, and its r²SCAN+rVV10 relaxations in our DFT code (96 atoms): 120 s on 8 vCPUs (AMD EPYC).", "one phase's r²SCAN+rVV10 relaxations in our DFT code as a clamped film, with starts and steps from PET-MAD (96 atoms): 168 s on 8 vCPUs (AMD EPYC).", "one route's r²SCAN+rVV10 relaxations and elastic bands in our DFT code, with starts and steps from PET-MAD (96 atoms): 510 s on 8 vCPUs (AMD EPYC).", "r²SCAN+rVV10 single points in our DFT code, with a search for lower electronic states and Bader charges (96 atoms): 1,495 s on 8 vCPUs (Intel Xeon).", "the phases, bands and saddle relaxed again in r²SCAN, in our DFT code, with steps from PET-MAD (96 atoms): 966 s on 8 vCPUs (Intel Xeon).", "r²SCAN single points in our DFT code, with a search for lower electronic states (96 atoms): 304 s on 8 vCPUs (AMD EPYC 9755).", "the phases, bands and saddle relaxed again in PBEsol, in our DFT code, with steps from PET-MAD (96 atoms): 656 s on 8 vCPUs (Intel Xeon).", "PBEsol single points in our DFT code, with a search for lower electronic states (96 atoms): 192 s on 8 vCPUs (Intel Xeon).", "the phases, bands and saddle relaxed again in LDA, in our DFT code, with steps from PET-MAD (96 atoms): 362 s on 8 vCPUs (AMD EPYC).", "LDA single points in our DFT code, with a search for lower electronic states (96 atoms): 126 s on 8 vCPUs (Intel Xeon).", "HSE06 single points in our DFT code, with a search for lower electronic states (96 atoms): 687 s on 16 vCPUs (AMD EPYC)."]}